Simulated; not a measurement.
{"formula": "Sr2MgPd3As4", "space_group": "P-4m2", "property": "electric field gradients and quadrupole couplings", "method": {"name": "r²SCAN", "program": "dft", "known_error": "In our tests on 74 crystals, 83 quadrupole couplings of various elements lay typically 10% from the measured ones, and within 25% four times in five, though small ones can be far off."}, "notes": ["The gradients are for atoms at rest. Vzz is the tensor's principal value of largest size. A coupling is the size of eQVzz/h, for the isotope's tabulated quadrupole moment Q (Stone, IAEA, INDC(NDS)-0833, 2021). A site's number counts its element's sites in the structure's order."], "caution": "Some of these results are doubtful; see the notes after them.", "values": {"sites": {"Sr": {"Vzz_1e21_V_per_m2": 1.76, "asymmetry": 0.42, "isotope": "87Sr", "quadrupole_coupling_size_MHz": 13.0, "highest_NQR_line_MHz": 2.13}, "Mg": {"Vzz_1e21_V_per_m2": 0.05, "asymmetry": 0.0, "isotope": "25Mg", "quadrupole_coupling_size_MHz": 0.23, "highest_NQR_line_MHz": 0.069}, "Pd1": {"Vzz_1e21_V_per_m2": null}, "Pd2": {"Vzz_1e21_V_per_m2": null}, "As1": {"Vzz_1e21_V_per_m2": -13.3, "asymmetry": 0.0, "Vzz_axis": "along c", "isotope": "75As", "quadrupole_coupling_size_MHz": 100.0, "highest_NQR_line_MHz": 50.0}, "As2": {"Vzz_1e21_V_per_m2": -14.3, "asymmetry": 0.0, "Vzz_axis": "along c", "isotope": "75As", "quadrupole_coupling_size_MHz": 108, "highest_NQR_line_MHz": 53.9}, "As3": {"Vzz_1e21_V_per_m2": -7.17, "asymmetry": 0.29, "Vzz_axis": "at right angles to c", "isotope": "75As", "quadrupole_coupling_size_MHz": 53.9, "highest_NQR_line_MHz": 27.3}}}, "structure": {"cell": {"a": 4.411, "c": 10.594}, "sites": [["Sr", "2g", 0, 0.5, 0.2616], ["Mg", "1a", 0, 0, 0], ["Pd", "1b", 0.5, 0.5, 0], ["Pd", "2g", 0, 0.5, 0.6165], ["As", "1c", 0.5, 0.5, 0.5], ["As", "1d", 0, 0, 0.5], ["As", "2g", 0, 0.5, 0.8572]], "relaxed_in": "r²SCAN", "starting_structure": "a calculated one from the Alexandria database"}, "ground_state": {"method": "r²SCAN", "program": "dft", "energy_above_hull_meV_per_atom": 42, "magnetic_order": "none"}, "notes_on_the_results": {"notes": ["In 10²¹ V/m², Vzz comes out as +0.43 (asymmetry 0.00) at Pd1 and −3.87 (asymmetry 0.00) at Pd2. That isn't given as a value, since it's what is left of large parts that cancel, on which our codes have disagreed.", "By Löwdin's projections, As1's p orbital along the axis of Vzz holds 1.31 electrons, and the two across it 1.09 each on average; As2's p orbital along the axis of Vzz holds 1.32 electrons, and the two across it 1.09 each on average; As3's p orbital along the axis of Vzz holds 1.46 electrons, and the two across it 1.33 each on average. These counts move charge from anions to cations, so they compare only between sites with like neighbours, and to about 0.03 electron. In our tests such counts followed large changes of a gradient, but not always those of about 10%.", "At Sr and Mg, a coarser mesh of k-points may change the gradient by up to a quarter, or by 0.04 × 10²¹ V/m² where it is small."]}, "run_times": {"this_property": ["r²SCAN single point with electric field gradients, 2 runs (10 atoms): 17 s (968 k-points) and 27 s (1,960 k-points) on 16 vCPUs (AMD EPYC).", "r²SCAN single point (10 atoms, 432 k-points): 46 s on 4 vCPUs (AMD EPYC).", "Together these used 15 vCPU-minutes."]}}